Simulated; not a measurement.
{"formula": "Cr2UO6", "space_group": "P-31m", "property": "orbital make-up of the electronic states", "method": {"name": "r²SCAN+U (U = 1 eV on Cr and 1 eV on uranium), with Löwdin's projections of the states", "program": "dft", "known_error": "We haven't tested it with a U on an f shell, and without a U another choice of orbitals often changes a share by 10 to 60% of itself, and typically moves a centre by 0.1 eV, or by 0.3 for an early metal's d and 0.7 for a metal's p."}, "notes": ["The DFT code projects the states on free atoms' orbitals, made orthogonal by Löwdin's method, and our own script averages over energy, so counts and shares are approximate.", "A shell's centre is the mean energy of the middle 80% of its filled states, over all its element's atoms, and its marks are the means around their 10% and 90% points. Its count includes its share of the bonds, so a formally empty shell has one too.", "What a shell has below the lowest energy that is counted, as in the 2s bands of N, O and F, is left out, so its count can be short.", "Energies are from the valence-band top, and states are counted down to −12 eV. A shell may have gaps between its marks, so its centre is a mean and needn't be a level. Weight in a distant band can pull a mark far out, and the centre too.", "The U lowers the filled states of the shell that it acts on and raises the empty ones, so these figures depend on its size.", "In reality the 5f states of U are much changed by spin–orbit coupling and by correlation, which are left out, so their figures are only a rough guide.", "The shares of the highest filled and the lowest empty state are means over any states that are degenerate with them. Those within 0.3 eV can differ, since a flatter band nearby can outweigh that state.", "The rest of the states lies in shells that aren't named, such as most elements' outer s, or in no orbital, as between the atoms. Most metals' empty p shells aren't projected on, so their neighbours' counts and shares take in part of that weight.", "The d shell of U is wide enough to take in part of the neighbours' states, so its weight in the filled states can be too high.", "The remaining notes are on the crystal's structure and ground state.", "The measured crystal that matches it was made under high pressure, and may be only metastable at normal pressure.", "In our tests on oxides, the gap in r²SCAN with a U missed measured ones by 0.5 eV on average, and was about as often too wide as too narrow.", "With spin–orbit coupling a gap in r²SCAN+U is usually too narrow, so it needn't be nearer the real one than the gap without.", "r²SCAN+U can choose the wrong magnetic order, or give one to a crystal that really has none."], "structure": {"cell": {"a": 4.991, "c": 4.651}, "sites": [["Cr", "2c", "1/3", "2/3", 0], ["U", "1b", 0, 0, 0.5], ["O", "6k", 0.3405, 0, 0.2343]], "relaxed_in": "r²SCAN+U (U = 1 eV on Cr and 1 eV on uranium)", "starting_structure": "a measured one from the Crystallography Open Database"}, "values": {"filled_shells": {"Cr 3d": {"electrons_per_atom": 4.1, "centre_eV": -2.17, "lower_mark_eV": -5.0, "upper_mark_eV": -0.2}, "U 6d": {"electrons_per_atom": 1.6, "centre_eV": -4.32, "lower_mark_eV": -5.6, "upper_mark_eV": -1.6}, "U 5f": {"electrons_per_atom": 2.4, "centre_eV": -2.68, "lower_mark_eV": -4.4, "upper_mark_eV": -0.4}, "O 2p": {"electrons_per_atom": 4.7, "centre_eV": -3.22, "lower_mark_eV": -5.2, "upper_mark_eV": -1.1}}, "shares_within_0.3_eV_of_the_valence_band_top_percent": {"Cr 3d": 56, "O 2p": 35, "U 5f": 6, "U 6d": 1, "the rest": 3}, "shares_within_0.3_eV_of_the_conduction_band_bottom_percent": {"U 5f": 96, "Cr 3d": 2, "O 2p": 1, "the rest": 1}, "shares_of_the_highest_filled_state_percent": {"Cr 3d": 52, "O 2p": 39, "U 5f": 5, "U 6d": 1, "the rest": 3}, "shares_of_the_lowest_empty_state_percent": {"U 5f": 99, "the rest": 1}}, "ground_state": {"method": "r²SCAN+U", "program": "dft", "energy_above_hull_meV_per_atom": 0, "magnetic_order": "antiferromagnetic"}, "run_times": {"this_property": ["r²SCAN+U single point with density of states (18 atoms, 108 k-points, 1,014-point k-mesh for the density of states, spin-polarised): 22 s on 16 vCPUs (AMD EPYC)."]}}